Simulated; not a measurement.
{"material": "amorphous Al₇₀Si₁₉B₁₁ oxynitride with 36% N", "family": "silicate glasses and oxynitrides", "design": {"base": "Al", "second": "B", "second_percent": 11, "third": "Si", "third_percent": 19, "fourth": null, "fourth_percent": 0, "nitrogen": 36}, "nominal_atomic_percent": {"Al": 29.77, "B": 4.68, "N": 20.69, "O": 36.79, "Si": 8.08}, "method": "One cell of this glass, which learned potentials quenched from the melt and DFT then relaxed. One cell's values scatter about the glass's. Springs kept the hot anions from pairing. So fast a quench leaves more disorder than a real glass has, and the composition may really crystallise or unmix. VASP then calculated the cells in r²SCAN+rVV10 at one k-point, without spin. A cell counts as relaxed if no force is over 0.15 eV/Å. A learned potential proposes how the ions follow a strain or a field, and directions in which it slides are pinned. That can leave one cell's modulus a fifth too high. The moduli are Voigt's averages, an upper bound. Neighbours are counted within 1.32 times the cation's usual distance to its three nearest anions, and their means are over the cations. The mean bond length averages each kind of bond's median. The formation energy is from the elements' crystals and molecules, whose runs had their own cutoff and k-meshes, with no correction. The electrons' responses are plain r²SCAN's. The spectrum is of independent electrons on a finer mesh, with the empty bands raised by HSE06's shift. Tauc's line is fitted where α is 30,000 to 200,000 per cm, and no gap is given where it ends well below the cells' lowest transitions. The index is at 633 nm, from ε∞ in a finite field, with that spectrum's dispersion.", "check_against_measurements": {"summary": "Against measurements on dense films and bulk glasses of oxides and oxynitrides, this method's mean error, and its root-mean-square error in a change, were: density 1% low and 5% (45 cases); Young's modulus 18% low and 21% (29 cases); index 1% high and 3% (34 cases); dielectric constant κ 3% low and 37% (76 cases); Tauc gap 13% low and 23% (31 cases, and 1 with no value). Over amorphous materials of all sorts, they were 1% high and 2% for 50 bond lengths, and 1% high and 13% for 53 coordination numbers. No formation energy or thermal conductivity was compared.", "properties": {"density": {"bar": "met", "least_change_taken_as_resolved": "12%"}, "Young's modulus": {"bar": "missed, with an error in a change of 21% (23% among films), against a bar of 11% and 64% for predicting no change", "least_change_taken_as_resolved": "26%"}, "refractive index": {"bar": "missed, with an error in a change of 4.1% among films, against a bar of 3.5% and 19% for predicting no change", "least_change_taken_as_resolved": "7%"}, "dielectric constant κ": {"bar": "missed, with an error in a change of 37% (45% among films), against a bar of 15% and 90% for predicting no change", "least_change_taken_as_resolved": "57%"}, "Tauc gap": {"bar": "missed, with an error in a change of 23%, against a bar of 9% and 39% for predicting no change", "least_change_taken_as_resolved": "26%"}, "mean bond length": {"bar": "missed, with an error in a change of 2.7% among films, against a bar of 2% and 22% for predicting no change", "least_change_taken_as_resolved": "4%"}, "mean coordination number": {"bar": "missed, with an error in a change of 13% (15% among films), against a bar of 10% and 69% for predicting no change", "least_change_taken_as_resolved": "17%"}}}, "caution": "Some of these results are doubtful; see the notes after them.", "atoms_in_the_cell": {"Al": 30, "B": 5, "N": 21, "O": 37, "Si": 8}, "density_g_per_cm3": 2.773, "youngs_modulus_gpa": 133.955, "mean_coordination": 4.07, "mean_bond_length_angstrom": 1.778, "formation_energy_ev_per_atom": -2.331, "static_dielectric_constant": 7.556, "refractive_index": 1.746, "tauc_gap_ev": 5.127, "bulk_modulus_gpa": 85.342, "shear_modulus_gpa": 54.084, "electronic_dielectric_constant": 2.985, "hse06_gap_between_levels_at_gamma_ev": 4.675, "failures": [], "structure_from_the_learned_potential": {"cubic_cell_side_angstrom": 10.58, "positions_angstrom": {"Al": [[0.457, 1.838, 9.756], [1.019, 3.569, 1.005], [7.905, 2.542, 10.088], [5.088, 9.223, 7.708], [4.27, 2.356, 3.559], [8.779, 7.639, 0.097], [3.269, 9.787, 5.916], [9.814, 2.502, 5.036], [10.082, 4.734, 8.968], [8.811, 10.369, 8.791], [0.132, 9.274, 2.186], [8.021, 10.493, 0.919], [7.63, 5.312, 9.899], [9.563, 5.411, 5.784], [2.951, 5.848, 1.671], [1.744, 1.571, 6.919], [5.308, 0.4, 10.502], [7.699, 6.837, 3.841], [9.925, 1.643, 2.188], [1.511, 4.174, 3.875], [7.001, 2.637, 5.237], [4.608, 7.923, 3.32], [1.281, 4.142, 6.775], [5.965, 1.382, 7.921], [3.147, 10.548, 8.984], [3.15, 2.665, 8.931], [6.803, 1.914, 2.529], [5.41, 7.12, 0.41], [4.85, 7.016, 5.697], [5.143, 3.976, 0.77]], "B": [[2.432, 7.446, 4.287], [1.576, 1.387, 4.484], [5.611, 9.592, 2.11], [10.354, 7.66, 4.597], [0.917, 7.263, 0.753]], "N": [[5.048, 8.405, 1.607], [5.106, 10.262, 6.191], [8.18, 2.789, 3.678], [9.203, 6.988, 5.019], [8.452, 3.843, 8.83], [1.998, 4.478, 2.191], [2.057, 0.477, 5.478], [3.487, 8.129, 5.008], [6.327, 2.876, 6.977], [1.774, 1.165, 8.703], [10.268, 4.273, 4.438], [0.748, 3.692, 9.761], [0.972, 1.609, 1.055], [7.717, 9.995, 4.96], [9.256, 10.441, 2.324], [2.849, 3.268, 7.212], [10.362, 7.784, 1.166], [5.923, 1.488, 4.213], [8.448, 9.337, 10.177], [6.255, 0.152, 1.521], [4.434, 5.578, 6.733]], "O": [[2.256, 2.549, 4.189], [3.934, 3.418, 10.253], [8.543, 1.689, 5.968], [4.526, 3.681, 4.769], [6.504, 1.512, 9.678], [6.841, 4.007, 0.215], [8.2, 1.785, 1.142], [0.219, 1.416, 3.958], [5.375, 2.967, 2.191], [4.678, 6.764, 9.422], [9.948, 3.533, 1.891], [5.407, 9.577, 3.555], [4.299, 1.294, 8.509], [7.857, 8.29, 2.862], [9.284, 6.135, 9.766], [4.657, 5.66, 1.236], [2.231, 4.861, 5.391], [5.897, 6.945, 4.272], [5.211, 9.664, 9.356], [3.232, 9.333, 7.69], [8.153, 5.448, 2.89], [0.381, 2.634, 6.451], [6.627, 5.416, 8.309], [7.147, 6.803, 0.201], [9.615, 10.079, 7.205], [9.342, 1.348, 9.473], [0.009, 5.244, 7.278], [7.324, 0.141, 7.65], [3.439, 1.146, 2.556], [8.044, 4.58, 6.137], [1.741, 9.791, 2.002], [5.681, 7.649, 7.183], [10.2, 8.922, 3.964], [3.008, 6.948, 3.099], [3.413, 0.271, 0.185], [2.048, 6.796, 0.431], [1.115, 7.265, 4.597]], "Si": [[3.712, 4.217, 6.044], [5.998, 10.499, 4.801], [9.06, 4.162, 3.153], [2.381, 0.617, 1.486], [5.23, 6.253, 8.041], [8.394, 0.112, 6.369], [8.626, 9.491, 3.611], [7.368, 4.051, 7.534]]}}, "structure_relaxed_by_dft": {"cubic_cell_side_angstrom": 10.573, "positions_angstrom": {"Al": [[0.46, 1.843, 9.744], [1.017, 3.57, 1.002], [7.901, 2.546, 10.087], [5.083, 9.215, 7.709], [4.263, 2.365, 3.558], [8.77, 7.628, 0.102], [3.254, 9.773, 5.921], [9.81, 2.505, 5.032], [10.076, 4.74, 8.957], [8.823, 10.361, 8.779], [0.132, 9.263, 2.182], [8.022, 10.494, 0.91], [7.629, 5.309, 9.886], [9.551, 5.412, 5.777], [2.956, 5.837, 1.677], [1.744, 1.569, 6.918], [5.308, 0.411, 10.5], [7.689, 6.837, 3.835], [9.922, 1.644, 2.184], [1.519, 4.174, 3.88], [7.0, 2.644, 5.227], [4.602, 7.916, 3.317], [1.282, 4.144, 6.779], [5.967, 1.377, 7.917], [3.158, 10.539, 8.988], [3.161, 2.657, 8.924], [6.799, 1.909, 2.529], [5.403, 7.117, 0.414], [4.85, 7.014, 5.693], [5.147, 3.978, 0.773]], "B": [[2.426, 7.425, 4.291], [1.583, 1.381, 4.476], [5.599, 9.585, 2.107], [10.341, 7.656, 4.591], [0.907, 7.237, 0.766]], "N": [[5.033, 8.406, 1.602], [5.095, 10.249, 6.191], [8.176, 2.79, 3.673], [9.185, 6.993, 5.015], [8.447, 3.837, 8.818], [2.009, 4.457, 2.192], [2.036, 0.467, 5.477], [3.474, 8.11, 5.019], [6.314, 2.873, 6.965], [1.783, 1.166, 8.703], [10.262, 4.279, 4.43], [0.739, 3.697, 9.758], [0.973, 1.608, 1.05], [7.707, 9.987, 4.956], [9.249, 10.441, 2.322], [2.853, 3.256, 7.204], [10.341, 7.758, 1.186], [5.912, 1.491, 4.208], [8.47, 9.333, 10.173], [6.259, 0.152, 1.527], [4.431, 5.575, 6.733]], "O": [[2.266, 2.554, 4.21], [3.942, 3.42, 10.241], [8.542, 1.687, 5.957], [4.522, 3.704, 4.749], [6.512, 1.503, 9.672], [6.839, 4.005, 0.211], [8.193, 1.793, 1.149], [0.22, 1.433, 3.939], [5.366, 2.959, 2.181], [4.67, 6.753, 9.42], [9.945, 3.529, 1.887], [5.381, 9.571, 3.561], [4.308, 1.295, 8.509], [7.847, 8.286, 2.854], [9.277, 6.135, 9.754], [4.661, 5.655, 1.24], [2.23, 4.866, 5.395], [5.894, 6.934, 4.269], [5.191, 9.661, 9.358], [3.226, 9.328, 7.69], [8.152, 5.455, 2.874], [0.387, 2.635, 6.441], [6.627, 5.413, 8.301], [7.137, 6.8, 0.192], [9.625, 10.07, 7.192], [9.34, 1.351, 9.465], [0.003, 5.241, 7.267], [7.326, 0.142, 7.644], [3.418, 1.138, 2.582], [8.035, 4.571, 6.125], [1.742, 9.776, 1.982], [5.683, 7.644, 7.182], [10.196, 8.924, 3.96], [3.019, 6.932, 3.099], [3.425, 0.299, 0.192], [2.047, 6.784, 0.442], [1.102, 7.246, 4.575]], "Si": [[3.715, 4.213, 6.044], [5.983, 10.496, 4.8], [9.052, 4.162, 3.144], [2.379, 0.621, 1.484], [5.227, 6.248, 8.038], [8.395, 0.109, 6.359], [8.616, 9.487, 3.604], [7.36, 4.041, 7.526]]}}, "notes_on_the_results": {"known_limit": "Over the 6 cells of amorphous Al₇₀Si₁₉B₁₁ oxynitride with 36% N, 3 of the 29 B atoms have only two neighbours. The learned potential's fast quench often leaves such atoms, so boron's coordination here, and the properties that depend on it, needn't be a real glass's."}, "run_times": ["melt and quench on the learned potential PET-MAD-S 1.6 (with VASP's single points, to correct its pressure), 6 runs (99 to 101 atoms): 7,974 to 8,262 s each on 4 vCPUs (AMD EPYC).", "r²SCAN+rVV10 relaxation in VASP, 6 runs (99 to 101 atoms): 213 to 530 s each on 16 vCPUs (AMD EPYC, Intel Xeon).", "r²SCAN response to a field in VASP, 4 runs (99 to 101 atoms): 694 to 1,740 s each on 16 vCPUs (AMD EPYC, Intel Xeon).", "r²SCAN+rVV10 force constants in VASP, 4 runs (99 to 101 atoms): 460 to 544 s each on 16 vCPUs (AMD EPYC).", "r²SCAN+rVV10 elastic constants in VASP, 6 runs (99 to 101 atoms): 556 to 1,551 s each on 16 vCPUs (AMD EPYC).", "HSE06 levels in VASP, 4 runs (99 to 101 atoms): 102 to 287 s each on 16 vCPUs (AMD EPYC).", "r²SCAN optical spectrum in VASP, 4 runs (99 to 101 atoms): 373 to 823 s each on 16 vCPUs (AMD EPYC)."]}